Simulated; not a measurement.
{"fragment": "Rh(MeCp)", "formula": "RhC6H7", "abbreviations": {"MeCp": "methylcyclopentadienyl, C6H7"}, "face": "Rh(211)", "about": "Part of a network of reactions for the thermal atomic layer deposition of Rh on itself. The slab was cut from the crystal at rev-vdW-DF2's lattice (a = 3.811 Å), and is 8.4 Å thick, with its lowest 50% of atoms held. It has (111) terraces three atoms wide, between (100) steps. In rev-vdW-DF2's tests of this slab with Cl, CO and an adatom, a finer k-mesh than the energies' moved an energy of adsorption by up to 0.02 eV (1.3%), a wider cell (where the site was the same) by 0.006 eV (0.4%), and more held layers by 0.03 eV (1.7%), where the percentages are of those energies' mean size. The clean slab has no moment in rev-vdW-DF2, but r²SCAN+rVV10 has a magnetic state that is 2 meV an atom lower, which isn't used.", "method": "Plane-wave PAW DFT. rev-vdW-DF2 made the structures and vibrations, from starts that learned potentials proposed, and r²SCAN+rVV10, optB88-vdW and RPBE are single points on those structures. optB88-vdW is close kin to rev-vdW-DF2, so their agreement shows little, and RPBE has no dispersion, so it binds large fragments too weakly. A star marks what is adsorbed. Each fragment is alone in its cell on a clean face, where a film that grows is crowded and rough. Energies are electronic, with no zero-point energy unless they say so. The slab is Rh72, with its lowest 36 atoms held, in a cell of 1.07 nm² by 25 Å, with a dipole correction. Its k-mesh is 2×2 shifted for structures and 3×3 for energies, which are extrapolated from a Gaussian smearing of 0.2 eV. Each energy had a search for lower electronic states. rev-vdW-DF2's also tested for a magnet, and the other methods have spin only where it found one. Free molecules and solids were relaxed in rev-vdW-DF2 too, in cells and meshes of their own, and each method has one cutoff for them and the slab. Atoms count as bonded within 1.22 times the sum of their covalent radii plus 0.1 Å, and hollows of different stacking aren't told apart. Wavenumbers are with the slab held still, so by the reduced mass the stretch of a bond to one of its atoms is too low, by up to about half where that atom is much the lighter.", "search": "The learned potential PET-MAD relaxed 112 starts, which were made by docking it at random sites. It then tried 96 changes to the lowest. Another learned potential relaxed 144 more starts. DFT relaxed 5 of the proposed structures.", "known_errors": ["Against 9 binding energies of H, O and small molecules on Ru, Rh and Ir, derived from measurements, the mean absolute error was 0.33 eV (29% of the mean size) in rev-vdW-DF2, 0.49 (43%) in r²SCAN+rVV10, 0.33 (29%) in optB88-vdW and 0.29 (25%) in RPBE. In rev-vdW-DF2, all of them were too strong. RPBE's error is mostly that of NH₃ and two alkanes, which it binds too weakly or not at all. In rev-vdW-DF2, 7 differences between them of over 0.2 eV (0.61 on average) were 25% off, and 100% had the right sign. So rev-vdW-DF2 missed our pass mark (0.2 eV and 25%, with differences under 50% off and 85% right in sign). Trends between faces are barely tested. No measured case had a halogen, a precursor or a large ligand, or was on Mo or a compound.", "In all 26 whole reactions that were checked against tabulated enthalpies (of metal halides, carbonyls and RuO₄), all four methods put the way from the gaseous precursor to the film too far uphill, by a mean 1.6 to 1.9 eV a molecule (47% to 57% of the mean size). Their spread doesn't show this error, and how it's shared among the steps is unknown.", "A random 75 early fragments were searched again, about three times as hard and from another seed. In rev-vdW-DF2 that found a state over 0.1 eV lower (3% of a mean formation energy) in 6 of them, by at most 0.8 eV. The larger ones among them had had about 50 to 65 starts on PET-MAD, where later ones have 112."], "first_starts_that_became_something_else_on_PET-MAD": {"RhH(cyclo[C(CH3)CHCCHCH])*": 1}, "formation_energy_eV": {"reaction": "Rh(solid) + 6 CH4(g) → Rh(MeCp)* + 8.5 H2(g)", "rev-vdW-DF2": 4.17, "r²SCAN+rVV10": 4.65, "optB88-vdW": 4.22, "RPBE": 6.19, "range": "2.02 eV, 42% of their mean size (0.48 eV without RPBE)", "signs": "agree"}, "in_rev-vdW-DF2": {"bonded": "Rh to 5 Rh; C to 1 Rh (×4)", "bonds_to_the_slab_Å": {"Rh1–Rh(s)": [2.54, 2.55, 2.61, 2.68, 2.68], "C6–Rh(s)": [2.24], "C7–Rh(s)": [2.18], "C9–Rh(s)": [2.19], "C11–Rh(s)": [2.24]}, "own_bonds_Å": {"C2–C6": 1.5, "C6–C7": 1.44, "C7–C9": 1.48, "C9–C11": 1.44, "Rh1–C13": 2.09, "C6–C13": 1.48, "C11–C13": 1.47}, "bader_charge_e": -0.04, "bader_charges_e": {"Rh1": 0.1, "C2": 0.03, "C6": -0.06, "C7": -0.09, "C9": -0.09, "C11": -0.09, "C13": -0.12}, "work_function_eV": {"clean": 5.15, "with_it": 4.23}, "d_band_centre_of_the_bonded_atoms_when_clean_eV": -1.76, "largest_move_of_a_slab_atom_Å": 0.16, "wavenumbers_cm-1": "64 87 112 136 146 164 177 182 310 317 347 390 569 583 622 743 762 774 813 860 872 925 962 970 999 1027 1139 1194 1264 1301 1325 1353 1392 1416 1429 2899 2949 3001 3011 3079 3093 3110", "poses_and_their_eV_above_it_on_the_structures_mesh": [["Rh to 5 Rh; C to 1 Rh (×4)", 0.0], ["Rh to 5 Rh; C to 1 Rh (×4)", 0.02], ["Rh to 5 Rh; C to 1 Rh (×3)", 0.05]], "structure_Å": "Rh1 0.00 0.00 0.71; C2 -2.98 0.42 2.95; H3 -2.98 0.34 4.05; H4 -2.60 1.41 2.68; H5 -4.03 0.36 2.62; C6 -2.15 -0.68 2.35; C7 -2.62 -1.99 2.00; H8 -3.65 -2.34 2.16; C9 -1.47 -2.92 2.01; H10 -1.58 -3.99 2.17; C11 -0.30 -2.16 2.35; H12 0.62 -2.58 2.74; C13 -0.69 -0.76 2.53; H14 -0.17 -0.10 3.25; Rh(s) 1.09 -0.85 -1.42; Rh(s) -1.04 0.89 -1.42; Rh(s) 1.40 1.71 -0.68; Rh(s) -2.47 -0.86 0.14; Rh(s) -0.35 -2.60 0.15"}, "notes_on_the_results": {"doubts": ["It has a ring that lies on the slab, and holds its Rh by only one carbon, so it's well on the way to splitting."]}, "run_times": ["a search for a fragment's poses with the learned potential PET-MAD (86 atoms): 648 s on 16 vCPUs (AMD EPYC).", "relaxations with a learned potential, and not DFT (86 atoms): 30 s on one shared H100.", "rev-vdW-DF2 relaxation of a slab, 6 runs (72 to 86 atoms): 34 to 743 s each on 16 vCPUs (AMD EPYC, Intel Xeon).", "rev-vdW-DF2 single point on a slab, with a search for lower electronic states, 3 runs (72 to 86 atoms): 25 to 1,016 s each on 16 vCPUs (AMD EPYC, Intel Xeon).", "r²SCAN+rVV10 single point on a slab, with a search for lower electronic states, 2 runs (72 to 86 atoms): 122 to 192 s each on 16 vCPUs (AMD EPYC).", "optB88-vdW single point on a slab, with a search for lower electronic states, 2 runs (72 to 86 atoms): 38 to 99 s each on 16 vCPUs (AMD EPYC, Intel Xeon).", "RPBE single point on a slab, with a search for lower electronic states, 2 runs (72 to 86 atoms): 29 to 62 s each on 16 vCPUs (AMD EPYC).", "rev-vdW-DF2 force constants of an adsorbate by finite differences in the DFT code, 3 runs (86 atoms): 514 to 721 s each on 16 vCPUs (AMD EPYC, Intel Xeon)."]}